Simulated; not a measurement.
{"formula": "GaSnMoO6", "space_group": "P4_2nm", "property": "band gap", "method": {"name": "HSE06, without phonons or spin–orbit coupling", "program": "dft", "known_error": "In our one test on a magnet of a 4d or 5d metal HSE06's gap was about 2 eV wider than the measured one, and in 44 magnetic insulators of 3d metals it missed by 0.7 eV on average."}, "notes": ["Those differ slightly, which adds to the error of any difference between the runs, and can by itself fail a check.", "HSE06's band edges were sought on its k-mesh, at points where the ground state's bands lie at or near their edges, and where its own levels pointed to a narrower gap. So a place that symmetry doesn't fix is usually taken from those bands, and is only rough.", "Spin–orbit coupling, which is left out, may change this gap.", "An atomic sphere holds only a third to three quarters of a 4d or 5d ion's spin.", "Coordinates of k are in the reciprocal axes of the conventional cell.", "The remaining notes are on the crystal's structure and ground state.", "The gap in r²SCAN+U may be too narrow, but a U on Mo or W can also open a gap in a crystal that is really a metal.", "r²SCAN+U can choose the wrong magnetic order, or give one to a crystal that really has none.", "A U can give moments to a compound with one d electron that really has none, as it does the metal SrVO₃, and VO₂, whose ions really pair."], "caution": "Some of these results are doubtful; see the notes after them.", "values": {"band_gap_eV": 2.32, "gap_type": "indirect", "valence_top_at": "X", "conduction_bottom_at": "near k = (0.36, 0.36, 0.02)", "least_direct_gap_eV": 2.36, "least_direct_gap_at": "near k = (0.31, 0.31, 0)", "band_gap_with_spin_orbit_eV": null, "sizes_of_the_largest_moments_within_atomic_spheres_μB": {"Mo": 0.54}}, "structure": {"cell": {"a": 4.612, "c": 9.358}, "sites": [["Ga", "2a", 0, 0, 0], ["Sn", "2a", 0, 0, 0.334], ["Mo", "2a", 0, 0, 0.6672], ["O", "4c", 0.1885, 0.1885, 0.8338], ["O", "4c", 0.1989, 0.1989, 0.5057], ["O", "4c", 0.2032, 0.2032, 0.163]], "relaxed_in": "r²SCAN+U (U = 2.7 eV on Mo)", "starting_structure": "a calculated one from the Alexandria database"}, "ground_state": {"method": "r²SCAN+U", "program": "dft", "energy_above_hull_meV_per_atom": 14, "band_gap_eV": 2.0, "band_gap_with_spin_orbit_eV": 2.0, "magnetic_order": "antiferromagnetic"}, "notes_on_the_results": {"notes": ["HSE06 can hold up moments and open a false gap in a compound of a 4d or 5d metal that is really a metal, as many ruthenates and molybdates are.", "HSE06 with spin–orbit coupling isn't set up here for magnets. The change that the coupling makes in r²SCAN+U would leave a gap of 2.32 eV, but what it does to this partly filled shell there needn't hold in HSE06."]}, "run_times": {"this_property": ["HSE06 single point with band energies (18 atoms, 75 k-points, bands at 9 k-points, spin-polarised): 1.7 min on 16 vCPUs (AMD EPYC).", "PBEsol+U single point, 2 runs (18 atoms, 16 k-points, spin-polarised): 12 to 13 s each on 4 vCPUs (AMD EPYC).", "PBEsol+U search for the lowest filling of the orbitals (18 atoms, 16 k-points, spin-polarised, light settings): 50 s on 4 vCPUs (AMD EPYC).", "HSE06 single point with band energies (18 atoms, 75 k-points, bands at 13 k-points, spin-polarised): 8.8 min on 16 vCPUs (AMD EPYC).", "Together these used 2.9 vCPU-hours."]}}